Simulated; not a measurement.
{"formula": "Se", "space_group": "C222_1", "property": "band gap", "method": {"name": "HSE06, without phonons or spin–orbit coupling, but for the values that name the coupling", "program": "dft", "known_error": "In our tests on 150 semiconductors to which it gave 1 to 4 eV, HSE06 missed the measured gap by 0.3 eV on average, and was up to about 1 eV too narrow in ionic ones."}, "notes": ["HSE06's band edges were sought on its k-mesh, at points where the ground state's bands lie at or near their edges, and where its own levels pointed to a narrower gap. So a place that symmetry doesn't fix is usually taken from those bands, and is only rough.", "In our tests on 16 gaps under 4 eV, HSE06 with the coupling was 0.2 eV narrower than measured on average, and it can be 1 eV narrower in an ionic crystal.", "Coordinates of k are in the reciprocal axes of the conventional cell."], "caution": "The crystal's structure or ground state is in some doubt; see the notes after the results.", "structure": {"cell": {"a": 5.477, "b": 8.502, "c": 5.02}, "sites": [["Se", "8c", 0.1933, 0.1049, 0.1689]], "relaxed_in": "r²SCAN+rVV10", "starting_structure": "a calculated one from the Alexandria database"}, "values": {"band_gap_eV": 2.09, "gap_type": "indirect", "valence_top_at": "near k = (0, 1, 0.45)", "conduction_bottom_at": "near k = (0.43, 0.43, 0)", "least_direct_gap_eV": 2.27, "least_direct_gap_at": "near k = (0.44, 0.04, 0.12)", "band_gap_with_spin_orbit_eV": 1.99}, "measured": ["Measured on Se (P3121): band gap 1.85 eV.", "Measured on Se (hexagonal selenium, P3121): band gap 1.8 eV (quoted experimental value).", "Measured on Se (trigonal): band gap 1.8 eV (300 K, direct).", "Measured on Se (P3221): smallest direct gap 1.95 eV (at an unstated temperature)."], "ground_state": {"method": "r²SCAN+rVV10", "program": "dft", "energy_above_hull_meV_per_atom": 39, "band_gap_eV": 1.48, "magnetic_order": "none"}, "notes_on_the_results": {"notes": ["The gap with spin–orbit coupling is HSE06's, less the 0.10 eV that the coupling takes from the gap in r²SCAN on this structure.", "The remaining notes are on the crystal's structure and ground state.", "The crystal's relaxation began in space group P2_1 with 4 atoms in the primitive cell, and ended within 0.03 Å of the higher symmetry of space group C222_1.", "Another structure of this formula, a measured one (COD 9008579) in space group P3_221, lies 39 meV per atom below the crystal."]}, "run_times": {"this_property": ["HSE06 single point with band energies (4 atoms, 180 k-points, bands at 7 k-points): 35 s on 16 vCPUs (AMD EPYC).", "r²SCAN single point, 2 runs (4 atoms): 5 s (72 k-points) and 10 s (360 k-points) on 4 vCPUs (AMD EPYC).", "r²SCAN single point with band energies, 6 runs (4 atoms, 72 k-points): from 6 s (bands at 29 k-points) to 12 s (bands at 101 k-points) on 4 vCPUs (AMD EPYC), summing to 45 s.", "r²SCAN+SOC single point with band energies (4 atoms, 72 k-points, with a search for the band edges over many further k-points): 9 s on 16 vCPUs (AMD EPYC).", "Together these used 16 vCPU-minutes.", "Of these, the runs added for a study of the band edges with spin–orbit coupling (methods run: r²SCAN, r²SCAN+SOC) used 6.4 vCPU-minutes.", "A calculation may also rest on runs that weren't added for it."]}}